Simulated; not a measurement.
{"kind": "the pinning of a ferroelectric domain wall by a point defect", "material": "AlN", "phase": "wurtzite (P6₃mc), whose non-polar parent has flat hexagonal layers. That phase is assumed, and needn't be the stable one, nor switch in practice", "condition": "on its own relaxed lattice", "wall": "180° wall on (10-10), the zigzag inversion boundary IDB*", "defect": "Sc in place of Al paired with a vacancy of N, with a charge of +1", "site": "at (0.333, 0.667, 0) and (0.333, 0.667, 0.5) of the non-polar parent's cell", "method": "Plane-wave PAW DFT at 0 K, with no applied field and no zero-point energy, in our DFT code, whose builds are named with the runs below. The main method is r²SCAN+rVV10, on whose forces the structures were relaxed. The periodic cell has 216 sites and two walls, and is 24 Å long. Its vectors are held at the clean cell's, midway through a step. The defect repeats every 9.3 Å along the wall, one to 93 Å², and every energy is for that area. A uniform background balances its charge, with no correction. Its images make a charged sheet, whose field can attract a wall that is more polarisable than a domain. One wall was put at 4 places, 2.7 Å apart. At each, the defect began on its own site, wherever the switching had carried that, and its diffusion wasn't searched. Deep in a domain the defect lies 7.2 Å or more from either wall. Each time DFT relaxed it, the learned potential PET-MAD then relaxed 11 shaken copies, and DFT tried the lowest other forms that it found, and those from the wall's other places, if any. A wall's stated distance leaves out any slide or lean of under a fifth of a step. At its lowest place, the host's moves and any empty site count from a clean cell whose wall lies only about there, which can shift them by 0.1 Å or more. A climbing elastic band joins each place to the next. It began on the clean wall's path, and on another too where PET-MAD found a lower one from other orders of the moving rows. The wall was held flat, so that all the rows of atoms in one plane reverse together, and PET-MAD proposed the band's steps. A wall that moves row by row meets lower barriers. The values in r²SCAN, PBEsol, LDA and HSE06 are single points on the main method's structures, stretched to each one's own lattice, which tend to agree better than separate relaxations would. Our DFT code's energies are on a shifted 2×2×1 k-mesh, at a cutoff of 540 eV (510 in HSE06). Its search for lower electronic states was on for each of those points. They began as closed shells, and all of the main method's were also tested with spin.", "numerical_checks": "For 55 cases in AlN, GaN and ZnO, a cell of 1.5 or 2 times the area, with longer columns, changed 54 bindings by 0.012 eV on average (7% of their mean size, and 0.15 eV at most, though some under 0.04 eV rose by half or more), and one by 0.22 eV, or 46% (GaN's N vacancy with a charge of +3, which took another form in the wider cell). But the barrier through the defect, less the clean wall's, fell in 46 of the 47 that have one, on average by about 100% of its mean size, and in nine enough to change its sign. For three defects in PbTiO₃, at 2.25 times the area, those two changes were 27% and 87%. For six at HfO₂'s Pbca wall, at twice the area, they were 7% and 104%, and for a charged vacancy the second changed sign. At another of HfO₂'s (010) walls three bindings fell by 8 to 38%, most for a charged vacancy that had held the wall partway through a step. So barriers, and such bindings, hold only for the cell that is named. Other walls of fluorites, and the niobates, hadn't been compared so. In 16 cases VASP's bindings on the same structures differed by 4% on average. Three times as many shaken copies changed none of 15 defects in AlN, HfO₂ and PbTiO₃ by over 1 meV, but shakes can miss a lower form altogether. Only fluorites can have had such starts, and the method says if they did. ", "series": ["The 180° wall on (10-10), the zigzag inversion boundary IDB*, in AlN, on its own relaxed lattice, with a defect at (0.333, 0.667, 0) and (0.333, 0.667, 0.5) of the non-polar parent's cell, in a supercell of 216 sites, changing the defect"], "lab_check": "No measured barrier or binding energy was found, nor any directly measured wall energy, so those are unchecked. The main method met five of six marks on walls' structure and gap, which were set beforehand. At GaN's (10-10) wall one domain's Ga layers lie 7.5 pm along c from the other's N layers, against a measured 8 ± 1 (7% less), and the wall expands by 4.7 pm, against 0 ± 4, which is the miss (1.7% of the planes' spacing; Labat et al., doi:10.1021/acsnano.5b03857). That plane is lower than (11-20), as is seen. The gap there is unchanged within 0.4%, where luminescence suggests a fall of 0.55% (arXiv:1607.04036). That met its mark only barely, so small changes of a gap shouldn't be trusted. In GaN with 31% Sc, the steps between facing columns are 2% larger for the metals, and 15% smaller for N, than those imaged in a film that its authors modelled at that share (arXiv:2312.08645).", "frame": "The wall lies in the xy plane, with the domain A above it and B below, and a step moves it upwards, so that B grows. From the non-polar parent, A's cations are shifted against its anions towards +x, and B's towards −x, and at a 90° wall both towards +z as well. A row is a line of atoms along x.", "meanings": "The binding energy is how far the lowest of the wall's places lies below the defect deep in the domain that it prefers. It's about zero or negative for a defect that repels the wall. The highest climb is the largest rise from any place to a later one as the wall passes, where steps beyond those calculated are taken to have the clean barrier.", "binding_energy_eV": {"r²SCAN+rVV10": 0.213, "r²SCAN": 0.205, "PBEsol": 0.232, "LDA": 0.246, "HSE06": 0.235}, "energy_deep_in_B_less_that_deep_in_A_eV": {"r²SCAN+rVV10": 0.225, "r²SCAN": 0.217, "PBEsol": 0.183, "LDA": 0.195, "HSE06": 0.204}, "clean_wall's_barrier_eV": {"r²SCAN+rVV10": 3.109, "r²SCAN": 3.11, "PBEsol": 2.868, "LDA": 2.976, "HSE06": 3.071}, "barrier_of_the_step_through_the_defect_upwards_and_downwards_eV": {"r²SCAN+rVV10": [3.309, 2.782], "r²SCAN": [3.311, 2.794], "PBEsol": [3.012, 2.537], "LDA": [3.128, 2.624], "HSE06": [3.305, 2.775]}, "highest_climb_to_pass_the_defect_upwards_and_downwards_eV": {"r²SCAN+rVV10": [3.599, 3.323], "r²SCAN": [3.58, 3.315], "PBEsol": [3.348, 3.1], "LDA": [3.473, 3.222], "HSE06": [3.555, 3.305]}, "agreement": "The methods agree on the sign of the defect's binding energy to the wall, and span 17% of the largest value. The methods agree on the sign of the barrier of the step through the defect, as the mean of its two directions, less the clean wall's, and span 69% of the largest value. The methods agree on the sign of the highest climb to pass the defect, in the harder direction, less the clean wall's barrier, and span 5% of the largest value.", "as_the_wall_passes": {"states": ["defect deep in A", "wall 3.6 Å below the pair's middle", "top of band 1", "wall 0.9 Å below the pair's middle", "top of band 2", "wall 1.8 Å above the pair's middle", "top of band 3", "wall 4.5 Å above the pair's middle", "defect deep in B"], "energies_eV": {"r²SCAN+rVV10": [0.0, -0.046, 3.099, -0.213, 3.096, 0.313, 3.386, 0.238, 0.225], "r²SCAN": [0.0, -0.047, 3.101, -0.205, 3.106, 0.312, 3.375, 0.231, 0.217], "PBEsol": [0.0, -0.036, 2.831, -0.232, 2.779, 0.242, 3.116, 0.195, 0.183], "LDA": [0.0, -0.037, 2.94, -0.246, 2.883, 0.259, 3.227, 0.207, 0.195], "HSE06": [0.0, -0.044, 3.055, -0.235, 3.07, 0.295, 3.32, 0.217, 0.204]}}, "in_r²SCAN+rVV10": {"clean_wall_energy_mJ_per_m2": 257, "single_domain": {"lattice_Å": {"a": 3.104, "c": 4.973}, "change_of_polarisation_as_the_wall_passes_by_Berry_phases_µC_per_cm2": 269.7}, "deep_in_A": {"Sc in place of Al": {"distances_to_the_nearest_counter_ions_Å": [2.01, 2.01, 2.02, 3.02, 3.63], "Bader_charge": 1.8}, "a vacancy of N": {"distances_of_the_nearest_counter_ions_from_the_empty_site_Å": [1.9, 1.96, 1.96, 1.97, 3.12]}, "from_the_first_part_to_the_second_Å": [1.9, 0.0, 0.0], "furthest_move_of_a_host_atom": "N, by 0.13 Å"}, "deep_in_B": {"Sc in place of Al": {"distances_to_the_nearest_counter_ions_Å": [2.03, 2.03, 2.04, 2.09, 3.63], "Bader_charge": 1.88}, "a vacancy of N": {"distances_of_the_nearest_counter_ions_from_the_empty_site_Å": [1.95, 1.95, 1.97, 2.13, 3.07]}, "from_the_first_part_to_the_second_Å": [3.07, 0.0, 0.0], "furthest_move_of_a_host_atom": "Al, by 0.23 Å"}, "at_the_lowest_of_the_wall's_places": {"Sc in place of Al": {"distances_to_the_nearest_counter_ions_Å": [2.0, 2.0, 2.01, 2.43, 3.61], "Bader_charge": 1.85}, "a vacancy of N": {"distances_of_the_nearest_counter_ions_from_the_empty_site_Å": [1.87, 1.87, 1.93, 2.37, 3.11]}, "from_the_first_part_to_the_second_Å": [2.37, 0.0, 0.07], "furthest_move_of_a_host_atom": "N, by 0.18 Å"}}, "from_the_last_filled_level_to_the_first_empty_one_on_the_k-mesh_deep_in_A_deep_in_B_and_at_the_lowest_place_eV": {"about": "The charged sheet bends the bands across this cell, which can narrow these by 1 eV or more, and in a squat cell its images can widen them. So they're neither the crystal's gap nor a lone defect's level.", "r²SCAN+rVV10": [3.26, 3.65, 3.57], "HSE06": [3.91, 4.2, 4.21], "with_the_walls_and_no_defect": {"r²SCAN+rVV10": 5.5, "HSE06": 6.26}}, "structure_in_r²SCAN+rVV10": {"about": "The atoms within 3.9 Å of the first-named part of the defect at the lowest of the wall's places, in Å from it.", "atoms": ["Sc 0.000 0.000 0.000", "N -0.179 -1.700 1.036", "N -0.179 1.700 1.036", "N 0.415 -0.001 -1.968", "N -2.431 0.000 0.060", "Al -2.062 1.636 1.000", "Al -2.062 -1.636 1.000", "Al 2.279 -0.001 -1.864", "Al 0.459 3.134 0.073", "Al 0.459 -3.135 0.073", "Al -0.207 1.584 -2.747", "Al -0.207 -1.585 -2.747", "Al 0.458 -1.574 2.784", "Al 0.458 1.574 2.784", "Al -2.673 -0.001 -1.856", "Al 2.956 1.549 0.935", "Al 2.956 -1.550 0.935", "N 0.367 3.099 -1.810", "N 0.367 -3.100 -1.810", "N -0.135 0.000 3.631", "N -2.093 1.559 -2.690", "N -2.093 -1.560 -2.690"]}, "run_times": ["r²SCAN+rVV10 relaxation of the unit cell in our DFT code, with starts or steps proposed by the learned potential PET-MAD, and its Berry phases (4 atoms): 26 s on 8 vCPUs (AMD EPYC).", "r²SCAN+rVV10 relaxations and elastic bands of a clean wall in our DFT code, with starts or steps proposed by the learned potential PET-MAD (36 atoms): 259 s on 8 vCPUs (AMD EPYC).", "r²SCAN+rVV10 single points in our DFT code, with a search for lower electronic states, 2 runs (36 to 216 atoms): 39 to 346 s each on 8 vCPUs (AMD EPYC).", "r²SCAN+rVV10 relaxations and elastic bands of the clean wall in the defect's cell, in our DFT code, with starts or steps proposed by the learned potential PET-MAD (216 atoms): 1,138 s on 16 vCPUs (AMD EPYC).", "r²SCAN+rVV10 relaxations of the defect with the wall at one place, in our DFT code, with starts or steps proposed by the learned potential PET-MAD, 6 runs (215 atoms): 125 to 292 s each on 8 vCPUs (AMD EPYC).", "r²SCAN+rVV10 relaxations in our DFT code, where the defect's forms at the wall's places differed, from each other's (215 atoms): 181 s on 8 vCPUs (AMD EPYC).", "r²SCAN+rVV10 elastic bands of one step of the wall, in our DFT code, with starts or steps proposed by the learned potential PET-MAD (215 atoms): 1,296 s on 8 vCPUs (AMD EPYC).", "r²SCAN+rVV10 elastic bands of one step of the wall, in our DFT code, with starts or steps proposed by the learned potential PET-MAD, 2 runs (215 atoms): 702 to 824 s each on 16 vCPUs (AMD EPYC).", "r²SCAN relaxation of the unit cell in our DFT code, with starts or steps proposed by the learned potential PET-MAD, and its Berry phases (4 atoms): 22 s on 8 vCPUs (AMD EPYC).", "r²SCAN single points in our DFT code, with a search for lower electronic states (216 atoms): 166 s on 8 vCPUs (AMD EPYC).", "PBEsol relaxation of the unit cell in our DFT code, with starts or steps proposed by the learned potential PET-MAD, and its Berry phases (4 atoms): 20 s on 8 vCPUs (AMD EPYC).", "PBEsol single points in our DFT code, with a search for lower electronic states (216 atoms): 149 s on 8 vCPUs (AMD EPYC).", "LDA relaxation of the unit cell in our DFT code, with starts or steps proposed by the learned potential PET-MAD, and its Berry phases (4 atoms): 17 s on 8 vCPUs (AMD EPYC).", "LDA single points in our DFT code, with a search for lower electronic states (216 atoms): 111 s on 8 vCPUs (AMD EPYC).", "HSE06 relaxation of the unit cell in our DFT code, with starts or steps proposed by the learned potential PET-MAD (4 atoms): 19 s on 8 vCPUs (AMD EPYC).", "HSE06 single points in our DFT code, with a search for lower electronic states, 2 runs (215 to 216 atoms): 57 to 96 s each on one H200.", "r²SCAN+rVV10 single points in our DFT code, with a search for lower electronic states (215 atoms): 1,428 s on 16 vCPUs (AMD EPYC).", "r²SCAN single points in our DFT code, with a search for lower electronic states (215 atoms): 438 s on 16 vCPUs (AMD EPYC).", "PBEsol single points in our DFT code, with a search for lower electronic states (215 atoms): 151 s on 16 vCPUs (AMD EPYC).", "LDA single points in our DFT code, with a search for lower electronic states (215 atoms): 203 s on 16 vCPUs (AMD EPYC)."]}